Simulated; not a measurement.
{"formula": "Ca3Ta2O8", "space_group": "I4_1/a", "property": "electronic permittivity and Born charges", "method": {"name": "HSE06 perturbation theory, with the ions held, on the structure from r²SCAN", "program": "dft", "known_error": "In our tests of HSE06 on 19 crystals without moments, the electronic permittivity was typically 2% from the measured one, and at worst 35% too low."}, "notes": ["The indices and the reflectance, at normal incidence, hold well below the gap and above the vibrations, and the polarisability is by Clausius and Mossotti's relation. A single permittivity is a mean over directions, and the single index and the reflectance follow from the mean electronic permittivity. The principal indices are listed lowest first, and the birefringence is their spread.", "Tensors have x along a and y in the plane of a and b, and a Born tensor is that of the atom at its site's listed position, with a row for each direction of the field. An element's sites are numbered in the structure's order.", "The structure's stability wasn't tested in HSE06.", "The values leave out spin–orbit coupling.", "The remaining notes are on the crystal's structure and ground state.", "In a wide-gap oxide of Ti, V, Nb, Ta, Mo or W, the gap in r²SCAN is typically 0 to 15% below the measured edge of absorption, by our tests."], "caution": "The crystal's structure or ground state is in some doubt; see the notes after the results.", "values": {"electronic_permittivity": 3.67, "refractive_index": 1.92, "principal_refractive_indices": [1.914, 1.914, 1.918], "birefringence": 0.004, "reflectance_below_the_gap": 0.099, "electronic_polarisability_Å3_per_formula_unit": 19.2, "electronic_permittivity_tensor": [[3.66, 0, 0], [0, 3.66, 0], [0, 0, 3.68]], "born_charges_e": [{"site": "Ca1", "mean": 2.42, "tensor": [[2.51, -0.18, 0], [0.18, 2.51, 0], [0, 0, 2.24]]}, {"site": "Ca2", "mean": 2.46, "tensor": [[2.18, 0.05, 0], [-0.05, 2.18, 0], [0, 0, 3.02]]}, {"site": "Ca3", "mean": 2.53, "tensor": [[2.7, 0.13, 0.09], [0.04, 2.68, 0.04], [0.17, -0.04, 2.2]]}, {"site": "Ta", "mean": 5.83, "tensor": [[6.38, 0.03, 0.01], [0.11, 4.99, -0.06], [-0.38, -0.28, 6.12]]}, {"site": "O1", "mean": -2.42, "tensor": [[-2.32, -0.16, -0.87], [-0.06, -2.32, -0.11], [-0.85, -0.02, -2.62]]}, {"site": "O2", "mean": -2.33, "tensor": [[-2.85, 0.05, 1.05], [-0.04, -1.64, 0.16], [0.97, 0.01, -2.49]]}, {"site": "O3", "mean": -2.25, "tensor": [[-3.16, 0.69, 0.72], [0.6, -1.74, -0.2], [0.6, -0.25, -1.84]]}, {"site": "O4", "mean": -2.58, "tensor": [[-2.27, 0.75, -0.71], [0.79, -2.8, 1.38], [-0.83, 1.38, -2.68]]}]}, "structure": {"origin_choice": 2, "cell": {"a": 11.668, "c": 10.036}, "sites": [["Ca", "4a", 0, 0.25, 0.125], ["Ca", "4b", 0, 0.25, 0.625], ["Ca", "16f", 0.128, 0.0488, 0.4001], ["Ta", "16f", 0.0806, 0.0565, 0.8742], ["O", "16f", 0.0397, 0.4019, 0.0099], ["O", "16f", 0.0393, 0.4375, 0.7452], ["O", "16f", 0.0546, 0.3869, 0.4437], ["O", "16f", 0.187, 0.4616, 0.2295]], "relaxed_in": "r²SCAN", "starting_structure": "a calculated one from the Materials Project"}, "ground_state": {"method": "r²SCAN", "program": "dft", "energy_above_hull_meV_per_atom": 25, "magnetic_order": "none"}, "notes_on_the_results": {"notes": ["The remaining notes are on the crystal's structure and ground state.", "Learned potentials relaxed some other structures of this formula and put them higher, and DFT didn't calculate them, so one may still be lower."]}, "run_times": {"this_property": ["HSE06 single point (52 atoms, 4 k-points): 29 s on 16 vCPUs (AMD EPYC).", "HSE06 DFPT permittivity and Born charges with their ground state (52 atoms, 4 k-points, further k-points of its own for the field's response): 2.7 min on 16 vCPUs (AMD EPYC).", "Together these used 51 vCPU-minutes."]}}